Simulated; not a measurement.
{"formula": "La2O3", "space_group": "Ia-3", "property": "point defect", "of": {"defect": "Pr on La's site", "site": ["La", "24d", 0.2789, 0, 0.25]}, "method": {"name": "HSE06 supercell at one k-point, with the atoms relaxed from where r²SCAN left them after a search in PBEsol, and corrected for its size, with r²SCAN's changes of energy in a larger supercell of 160 atoms, with the 4f electrons of Pr held in the core, as many as Pr³⁺ has", "program": "VASP 6.6.1, with our DFT code for the band gap and the permittivities, and pydefect 0.10.1 for the correction", "known_error": "This sort of defect wasn't checked systematically, but donors' levels deeper than 0.1 eV were 0.3 eV from measured ones on average, and anion vacancies' 0.5 eV; any level at which the 4f shell of Pr gains or loses an electron is missing, and so is any charge that needs one; those tests had no larger supercell and no relaxation in the hybrid."}, "notes": ["The remaining notes are on the crystal's structure and ground state.", "The gap in r²SCAN is typically 20 to 30% too narrow, by our tests."], "caution": "Some of these results are doubtful; see the notes after them.", "structure": {"cell": {"a": 11.379}, "sites": [["La", "8a", 0, 0, 0], ["La", "24d", 0.2789, 0, 0.25], ["O", "48e", 0.102, 0.1393, 0.6285]], "relaxed_in": "r²SCAN", "starting_structure": "a calculated one from the Materials Project"}, "values": {"host_band_gap_eV": 4.94, "stable_charges": null, "transition_levels": [{"charges": "+2/0", "above_valence_band_eV": null, "below_conduction_band_eV": null}, {"charges": "0/-1", "above_valence_band_eV": 4.77, "below_conduction_band_eV": 0.17}]}, "ground_state": {"method": "r²SCAN", "program": "our DFT code", "energy_above_hull_meV_per_atom": 0, "magnetic_order": "none"}, "notes_on_the_results": {"notes": ["Charges from +2 to −2 were calculated, in a supercell of 80 atoms whose images lie 11.4 Å apart. There, at one mean-value k-point, away from Γ, VASP relaxed 39 defect structures with PBEsol, and then, with r²SCAN, the best at each charge that the defect held. A relaxation stops, often at its first step in the second functional, once it is predicted to gain under 4 meV more in the first or 8 meV in the second, and that gain is counted. One that runs out of steps may have up to 50 meV left. The size correction (after Kumagai and Oba) uses a static permittivity of 17.3. Each of two sites of La had its own search through the charges. The numbers here are for the site La2, on which the defect costs least in r²SCAN, to within 0.1 eV, in mid-gap.", "VASP then relaxed the perfect cell and four of the defect's structures in HSE06, on the same lattice. The perfect cell's atoms moved by up to 0.01 Å, which gained 0.00 eV, and the defect's structures were given the same moves beforehand. The valence-band top is the perfect cell's highest level, moved by r²SCAN's step from its k-point to the true top. The gap of 4.94 eV is HSE06's by our DFT code on r²SCAN's structure, plus the 0.02 eV by which relaxing widened it at the cell's k-point.", "The study in r²SCAN has these doubts. At a charge of +2, but for the move of the valence-band top to HSE06's, holes are bound hardly more deeply than in the perfect crystal, if at all, and may lie on the host. So that charge isn't counted. Whether a charge more positive than 0 is stable isn't known, since that turns on an energy that this method can't give. The hybrid started only from its structures, so a level beside a charge of +2 isn't settled here either.", "With r²SCAN, VASP also relaxed the states that are stable or nearly so in a larger supercell, of 160 atoms whose images lie 16.1 Å apart, and corrected them likewise. That changed their energies by +0.04 eV at +2, 0.00 eV at +1, 0.00 eV at 0 and +0.01 eV at −1. HSE06 wasn't run in that cell, and its energies at those charges are given the same changes.", "As the Fermi level rises through the gap, the defect's charge seems to go from +2 to 0, then −1. (+2/0) isn't settled, and came out 0.64 eV above the valence-band top and 4.30 eV below the conduction-band bottom. It takes more than one electron at once (negative U), and there the charge +1 lies 0.48 eV higher. (0/−1) lies 4.77 eV above the valence-band top and 0.17 eV below the conduction-band bottom.", "Counting from the valence-band top, the study from r²SCAN's energies, in HSE06's gap of 4.92 eV on r²SCAN's structure, has (+2/0) at 0.45 eV; (0/−1) at 4.64 eV. Not all of that study's levels are settled.", "At a charge of 0, it has 6 O at 2.37 to 2.47 Å, where La had 6 O at 2.42 to 2.50 Å. At a charge of −1, with one unpaired electron and 80% of the atoms' spin on three La and one Pr, it has 6 O at 2.38 to 2.50 Å, where La had 6 O at 2.42 to 2.50 Å. At a charge of +2, it has 6 O at 2.35 to 2.39 Å, where La had 6 O at 2.42 to 2.50 Å, and 2 O atoms have moved 1.0 Å off their sites.", "The defect's own relaxation in HSE06 gained 0.03 eV at +2, 0.03 eV at +1, 0.01 eV at 0 and 0.01 eV at −1.", "The following capture's numbers are only for information, and aren't settled, since one of its two states isn't counted as stable. At a charge of +2 the defect can capture an electron from the conduction-band bottom, which frees 3.82 eV. The atoms then move, by 8.4 amu^½ Å in mass-weighted distance, and give 3.58 eV to phonons, so the emission peaks at 0.24 eV. Of that relaxation, 0.29 eV is the correction for the cell's size, mostly for the ions' polarisation beyond it. The motion and its forces are only those within the cell. By the forces that set off that motion, the phonons' mean energy is 40 meV, and so the Huang–Rhys factor is 90. That makes the band 0.89 eV wide at half its height in the cold, and 1.10 eV at 300 K. The two states' parabolas cross 0.00 eV up, which is the classical barrier to capture without light. Any error in HSE06's gap passes into these energies. This capture is at the level (+2/+1), 1.12 eV above the valence-band top and 3.82 eV below the conduction-band bottom. That isn't among the levels above, since the state at a charge of +1 misses being stable by 0.48 eV where it comes nearest. In that state, with one unpaired electron and 75% of the atoms' spin on one O, it has 6 O at 2.30 to 2.48 Å, where La had 6 O at 2.42 to 2.50 Å.", "The 4f electrons of Pr are held in the core, so any band edge, level or trapping that they would bring is left out. Much of the conduction-band bottom lies on La, whose 4f levels r²SCAN misplaces, so the defect's levels are less sure than usual.", "The levels on the other site are only for information, and are from r²SCAN's energies in the first supercell, counted from HSE06's valence-band top. On La1 it costs 0.05 eV more in mid-gap, and has (+2/+1) unsettled at 0.10 eV; (+1/0) at 0.37 eV; (0/−1) at 4.58 eV; (−1/−2) at 4.67 eV, though not all of that is settled.", "An electron that might trap itself beside it wasn't sought. This Pr has no valence electron left to give once the defect's charge is 0, so at +2 the further holes are on the host's atoms, some of which may have formed a new bond. Only the nearest neighbours are listed, so longer bonds may be left out. An element's sites are numbered in the order in which the structure lists them.", "HSE06 often makes so wide a gap too narrow, by a few tenths of an eV or, in the widest, by over 2 eV, so levels may lie further from one edge or both than is given, and one just inside the true gap may be missed.", "Another form of this crystal is 3 meV per atom lower, so this one may be unstable to a distortion that this supercell can't hold."]}, "run_times": {"this_property": ["Our DFT code, r²SCAN single point (40 atoms, 3×3×3 k-mesh): 14 s on 4 vCPUs (AMD EPYC).", "Our DFT code, HSE06 single point with band energies (40 atoms, 2×2×2 k-mesh, bands at 2 k-points): 3.7 min on 16 vCPUs (AMD EPYC).", "Our DFT code, r²SCAN single point with band energies (40 atoms, 3×3×3 k-mesh, bands at 4 k-points): 11 s on 16 vCPUs (AMD EPYC).", "Our DFT code, r²SCAN DFPT Γ-point phonons, permittivity and Born charges with their ground state (40 atoms, 3×3×3 k-mesh, further k-points of its own for the field's response): 2.3 min on 16 vCPUs (AMD EPYC).", "pydefect, finite-size charge corrections, 59 runs: 2 to 9 s each on 4 vCPUs, summing to 2.8 min.", "Its runs, timed or not, include those on the perfect crystal, and the semilocal search for the defect's structures."]}}